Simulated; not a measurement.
{"material": "amorphous La₀.₇Zr₀.₃O₁.₆₅ on monolayer WS₂", "family": "amorphous insulators on monolayer channels", "design": {"channel": "WS2", "host": "La", "guest": "Zr", "share": 0.3, "nitrogen": 0}, "what": "one periodic stack of partly crystallised La₀.₇Zr₀.₃O₁.₆₅ and monolayer WS₂, with two interfaces", "formula": "La28W12Zr12H8O70S24", "method": "A stack is periodic, with one perfect trigonal prismatic sheet of 12 formula units between the two faces of a film of the insulator. The film was melted and quenched alone by the learned potential PET-MAD, with every mass set to 25 u, and four hydrogens on each face, which extra anions balance (two H₂O in an oxide). Restraints kept it within 21 Å, the anions apart, and each hydrogen on an anion near its face. That potential, with D3's dispersion, laid the sheet on the film and set the stack's height. Then r²SCAN+rVV10 relaxed its atoms for up to about eight steps at Γ, and r²SCAN at one other k-point lined up the sheet and the film's middle by the potentials at their atoms. The insulator's edges are medians over 6 cells of the glass alone, which PET-MAD quenched and r²SCAN relaxed. They are from PBE0 with 1/ε∞ of exact exchange, in one snapshot of PET-MAD's zero-point and 300 K vibrations. The sheet is cut from the 2H crystal, as r²SCAN+rVV10 relaxes that. Its edges are the free sheet's in HSE06, each moved as spin–orbit coupling moves r²SCAN's. The code is our DFT code, but for the crystal, the spin–orbit shifts and the glass's ε∞, which are VASP's.", "check_against_measurements": {"summary": "This method failed its check, against 20 barriers for holes by photoemission on MoS₂ and WS₂ of one or more layers. A change of insulator was 1.31 eV off (root mean square), where 0.5 was allowed and predicting no change gives 1.28. The values were 1.0 eV off, and the worst, one each of TiO₂ and ZnO, 2.5 eV. Three changes of channel on silica were 0.95 eV off, against 0.57. Six conduction edges by internal photoemission were from 0.4 eV too low to 1.4 eV too high. These figures are from before hydrogen was tethered to the anions in the melt. The channel's gap, which the barrier for electrons subtracts, is unchecked, as are the density, the permittivity and the bonds.", "properties": {}}, "caveats": ["The barriers rest on the dipoles of the film's faces, which the potential and the assumed amount of hydrogen set, and the standard errors leave that out. The potential feels no long-range field, and nothing keeps a film unpolarised. So a stack's barriers are for the film's middle, between faces whose own can differ by 2 eV. An insulator that is grown on a sheet may meet it quite differently, and its screening of the sheet's gap isn't included.", "A stack has a gap if r²SCAN gives it over 0.3 eV at its one k-point. The others are averaged in, and the mean is unsound if they are the majority.", "By our own rule, a cell is partly crystallised if its cations' strongest Bragg peak is over half a perfect crystal's. Glassy ones have 0.15 to 0.4 of it, and some lie between.", "The hybrid's gaps of these glasses can miss those of real films by about 2 eV either way. Silica's is 9.9 eV against a measured 8.9 (Afanas'ev and Stesmans, 2000).", "The quick quench leaves defects in some films, such as molecules of water, or silicon with under four anions."], "caution": "Some of these results are doubtful; see the notes after them.", "this_stack": {"electron_barrier_ev": 3.468, "hole_barrier_ev": -0.093, "r2scan_gap_at_one_k_point_ev": 1.202}, "mean_of_all_stacks": {"electron_barrier_ev": 3.221, "hole_barrier_ev": 0.154, "percent_with_a_gap": 100.0}, "partly_crystallised": true, "strongest_bragg_peak_of_the_cations": 0.561, "closest_pair_across_without_hydrogen": {"atoms": "S–O", "angstrom": 2.67}, "hydrogens_on_no_anion": 0, "oxygens_with_two_or_more_hydrogens": 0, "quench_ps": 15.0, "structure_from_learned_potential": {"lattice_angstrom": [[10.97, 0.0, 0.0], [-5.485, 9.5, 0.0], [0.0, 0.0, 24.907]], "sites_fractional": [["W", 0.194, 0.6804, 0.0734], ["S", 0.8636, 0.348, 0.0118], ["S", 0.8603, 0.3459, 0.1364], ["W", 0.362, 0.0133, 0.0728], ["S", 0.0269, 0.6784, 0.0107], ["S", 0.0277, 0.681, 0.1362], ["W", 0.1951, 0.1813, 0.0727], ["S", 0.8615, 0.8471, 0.0088], ["S", 0.8605, 0.8462, 0.1344], ["W", 0.3595, 0.5108, 0.0722], ["S", 0.0279, 0.1816, 0.01], ["S", 0.0267, 0.1777, 0.136], ["W", 0.5262, 0.8467, 0.0719], ["S", 0.1928, 0.513, 0.0111], ["S", 0.1955, 0.5142, 0.1362], ["W", 0.5262, 0.3459, 0.0725], ["S", 0.1949, 0.0132, 0.0105], ["S", 0.1932, 0.0129, 0.1341], ["W", 0.6943, 0.6808, 0.0712], ["S", 0.3606, 0.346, 0.0093], ["S", 0.3612, 0.3467, 0.1357], ["W", 0.8613, 0.0129, 0.0718], ["S", 0.5259, 0.6798, 0.0089], ["S", 0.5258, 0.6785, 0.133], ["W", 0.6946, 0.1806, 0.0727], ["S", 0.3595, 0.8462, 0.01], ["S", 0.3615, 0.8474, 0.1358], ["W", 0.8618, 0.514, 0.0737], ["S", 0.5283, 0.1799, 0.0095], ["S", 0.5285, 0.181, 0.1353], ["W", 0.0264, 0.8452, 0.0723], ["S", 0.6955, 0.5127, 0.0098], ["S", 0.693, 0.5149, 0.1345], ["W", 0.0283, 0.3465, 0.0744], ["S", 0.6941, 0.0142, 0.0097], ["S", 0.6946, 0.0129, 0.1341], ["O", 0.1432, 0.7302, 0.7117], ["Zr", 0.3358, 0.1344, 0.8311], ["O", 0.0705, 0.5307, 0.5314], ["O", 0.0225, 0.5647, 0.8237], ["La", 0.8222, 0.4351, 0.4995], ["La", 0.575, 0.4683, 0.3978], ["O", 0.519, 0.1608, 0.8527], ["La", 0.6498, 0.3995, 0.8791], ["Zr", 0.9346, 0.8456, 0.373], ["O", 0.9741, 0.5808, 0.431], ["O", 0.1153, 0.8832, 0.333], ["O", 0.9935, 0.8368, 0.4497], ["O", 0.3084, 0.1498, 0.5919], ["O", 0.5292, 0.3789, 0.2994], ["La", 0.5117, 0.115, 0.4284], ["Zr", 0.313, 0.3927, 0.8116], ["O", 0.3418, 0.0622, 0.2472], ["O", 0.2798, 0.8168, 0.5649], ["O", 0.7348, 0.7383, 0.4166], ["O", 0.6764, 0.7909, 0.2396], ["O", 0.9993, 0.8275, 0.6405], ["Zr", 0.4128, 0.0405, 0.5645], ["O", 0.8178, 0.6434, 0.334], ["O", 0.1799, 0.3781, 0.7472], ["La", 0.0584, 0.0481, 0.6035], ["Zr", 0.356, 0.8655, 0.7233], ["La", 0.009, 0.8667, 0.7353], ["O", 0.6468, 0.6627, 0.5828], ["Zr", 0.1799, 0.4241, 0.5189], ["O", 0.2184, 0.9645, 0.8842], ["La", 0.1843, 0.7436, 0.4693], ["O", 0.5653, 0.9915, 0.5581], ["O", 0.1063, 0.0988, 0.6986], ["O", 0.6536, 0.8202, 0.5006], ["O", 0.2949, 0.5204, 0.8615], ["O", 0.4823, 0.4155, 0.6618], ["La", 0.6983, 0.9239, 0.6951], ["O", 0.0735, 0.4678, 0.6581], ["O", 0.4566, 0.088, 0.3386], ["La", 0.7914, 0.0697, 0.5229], ["O", 0.4257, 0.2969, 0.7695], ["La", 0.6366, 0.5057, 0.7425], ["O", 0.4015, 0.3224, 0.8712], ["O", 0.4344, 0.5747, 0.361], ["O", 0.8386, 0.946, 0.3323], ["O", 0.018, 0.2419, 0.4773], ["O", 0.0796, 0.4138, 0.3834], ["La", 0.3232, 0.5118, 0.6781], ["O", 0.428, 0.7579, 0.6732], ["O", 0.5612, 0.9699, 0.2562], ["O", 0.7544, 0.7388, 0.6976], ["O", 0.8636, 0.9707, 0.7644], ["O", 0.9565, 0.2725, 0.8174], ["O", 0.6965, 0.0495, 0.433], ["La", 0.4707, 0.748, 0.564], ["Zr", 0.9307, 0.2711, 0.6298], ["La", 0.815, 0.0356, 0.258], ["O", 0.7078, 0.3512, 0.4035], ["O", 0.8101, 0.2093, 0.3061], ["O", 0.8712, 0.2117, 0.7114], ["O", 0.8888, 0.6494, 0.5546], ["Zr", 0.0145, 0.1744, 0.7623], ["O", 0.6511, 0.9473, 0.8777], ["La", 0.1714, 0.1107, 0.4697], ["La", 0.9243, 0.4957, 0.3487], ["O", 0.8205, 0.2837, 0.5724], ["La", 0.7071, 0.1485, 0.8199], ["O", 0.3191, 0.7754, 0.8033], ["Zr", 0.7989, 0.749, 0.496], ["O", 0.8198, 0.5257, 0.6726], ["O", 0.1698, 0.2945, 0.2988], ["La", 0.3036, 0.8545, 0.3086], ["O", 0.8047, 0.4566, 0.2509], ["La", 0.3545, 0.1758, 0.6893], ["O", 0.1755, 0.6065, 0.2994], ["La", 0.4804, 0.4004, 0.5585], ["La", 0.0418, 0.4322, 0.8924], ["La", 0.6813, 0.5832, 0.2611], ["O", 0.3645, 0.8438, 0.3992], ["Zr", 0.1592, 0.759, 0.8475], ["La", 0.0909, 0.6648, 0.6135], ["La", 0.2663, 0.1561, 0.325], ["O", 0.0679, 0.0734, 0.3888], ["O", 0.5613, 0.9499, 0.7595], ["O", 0.3255, 0.51, 0.5832], ["Zr", 0.2337, 0.4785, 0.3324], ["O", 0.16, 0.1713, 0.8141], ["O", 0.7333, 0.383, 0.7847], ["O", 0.662, 0.5269, 0.4875], ["O", 0.1686, 0.6765, 0.9123], ["O", 0.3752, 0.2328, 0.4073], ["O", 0.8398, 0.048, 0.6223], ["O", 0.6755, 0.6189, 0.8371], ["O", 0.9312, 0.9547, 0.5274], ["O", 0.9786, 0.7913, 0.8292], ["O", 0.4057, 0.0074, 0.66], ["O", 0.309, 0.9992, 0.4899], ["O", 0.7996, 0.3238, 0.8946], ["La", 0.5391, 0.784, 0.4179], ["Zr", 0.7979, 0.6655, 0.6277], ["La", 0.4949, 0.7355, 0.834], ["O", 0.3085, 0.3467, 0.4968], ["O", 0.338, 0.638, 0.4835], ["La", 0.9572, 0.4626, 0.7433], ["O", 0.0833, 0.2719, 0.5853], ["O", 0.2761, 0.9951, 0.7645], ["O", 0.4565, 0.567, 0.7664], ["O", 0.5506, 0.2327, 0.5257], ["La", 0.6014, 0.2111, 0.2728], ["La", 0.9183, 0.1712, 0.3872], ["H", 0.8656, 0.4565, 0.2229], ["H", 0.2992, 0.0494, 0.2123], ["H", 0.6166, 0.7729, 0.2087], ["H", 0.5242, 0.9215, 0.2226], ["H", 0.6743, 0.9675, 0.9152], ["H", 0.7757, 0.6879, 0.8392], ["H", 0.9916, 0.8733, 0.8485], ["H", 0.2247, 0.9749, 0.9228]]}, "structure_after_r2scan": {"lattice_angstrom": [[10.97, 0.0, 0.0], [-5.485, 9.5, 0.0], [0.0, 0.0, 24.907]], "sites_fractional": [["W", 0.2195, 0.7409, 0.0684], ["S", 0.889, 0.4112, 0.0069], ["S", 0.8878, 0.4087, 0.132], ["W", 0.3871, 0.0753, 0.0678], ["S", 0.0535, 0.7427, 0.0059], ["S", 0.055, 0.7431, 0.1325], ["W", 0.2216, 0.2429, 0.0687], ["S", 0.8875, 0.9087, 0.0049], ["S", 0.8857, 0.9081, 0.1313], ["W", 0.387, 0.5741, 0.0683], ["S", 0.0547, 0.2427, 0.0057], ["S", 0.0533, 0.2405, 0.1319], ["W", 0.553, 0.9082, 0.0666], ["S", 0.2213, 0.5742, 0.0064], ["S", 0.222, 0.576, 0.1323], ["W", 0.5532, 0.4079, 0.0686], ["S", 0.2193, 0.0758, 0.0054], ["S", 0.221, 0.076, 0.1309], ["W", 0.7195, 0.7426, 0.0678], ["S", 0.3874, 0.408, 0.005], ["S", 0.3877, 0.4089, 0.1321], ["W", 0.8869, 0.075, 0.068], ["S", 0.5525, 0.7399, 0.0039], ["S", 0.552, 0.7428, 0.1294], ["W", 0.7211, 0.243, 0.0683], ["S", 0.3843, 0.9066, 0.0043], ["S", 0.3878, 0.9086, 0.1303], ["W", 0.8887, 0.5769, 0.0695], ["S", 0.555, 0.2427, 0.005], ["S", 0.5531, 0.2406, 0.1315], ["W", 0.0533, 0.9086, 0.0688], ["S", 0.7212, 0.5748, 0.0056], ["S", 0.7196, 0.5768, 0.1313], ["W", 0.055, 0.4092, 0.0697], ["S", 0.7219, 0.0778, 0.0048], ["S", 0.7192, 0.0742, 0.1305], ["O", 0.1321, 0.7114, 0.7159], ["Zr", 0.3276, 0.1159, 0.8329], ["O", 0.0657, 0.5125, 0.5342], ["O", 0.0069, 0.547, 0.8273], ["La", 0.8205, 0.4153, 0.5049], ["La", 0.5715, 0.4472, 0.3989], ["O", 0.5104, 0.1398, 0.8545], ["La", 0.646, 0.3821, 0.8756], ["Zr", 0.9193, 0.8193, 0.3763], ["O", 0.9573, 0.5488, 0.4326], ["O", 0.0764, 0.8014, 0.3383], ["O", 0.983, 0.8119, 0.4524], ["O", 0.3081, 0.1326, 0.594], ["O", 0.5027, 0.348, 0.2993], ["La", 0.4994, 0.0909, 0.4303], ["Zr", 0.3076, 0.3755, 0.8137], ["O", 0.3102, 0.0201, 0.248], ["O", 0.2744, 0.7989, 0.5653], ["O", 0.7257, 0.7201, 0.4202], ["O", 0.6553, 0.7654, 0.2316], ["O", 0.9936, 0.811, 0.6411], ["Zr", 0.4064, 0.0203, 0.5659], ["O", 0.7849, 0.6148, 0.3376], ["O", 0.1716, 0.361, 0.7507], ["La", 0.0547, 0.0327, 0.6039], ["Zr", 0.3458, 0.8447, 0.726], ["La", 0.0033, 0.8497, 0.7359], ["O", 0.6474, 0.6453, 0.5804], ["Zr", 0.1745, 0.405, 0.5198], ["O", 0.2206, 0.9475, 0.8892], ["La", 0.1721, 0.7226, 0.4708], ["O", 0.5601, 0.9719, 0.5648], ["O", 0.101, 0.0838, 0.7002], ["O", 0.6434, 0.8022, 0.5022], ["O", 0.2905, 0.5039, 0.8643], ["O", 0.4819, 0.4004, 0.6632], ["La", 0.6904, 0.907, 0.6956], ["O", 0.0677, 0.4486, 0.66], ["O", 0.4329, 0.059, 0.3408], ["La", 0.7828, 0.0504, 0.5242], ["O", 0.4211, 0.2813, 0.7731], ["La", 0.6303, 0.4905, 0.7428], ["O", 0.3948, 0.3035, 0.8744], ["O", 0.4342, 0.5591, 0.3543], ["O", 0.8275, 0.9217, 0.3304], ["O", 0.0088, 0.2296, 0.4767], ["O", 0.0775, 0.3991, 0.3776], ["La", 0.3145, 0.4898, 0.6794], ["O", 0.4125, 0.734, 0.6756], ["O", 0.5617, 0.9611, 0.2534], ["O", 0.7457, 0.7229, 0.6976], ["O", 0.8555, 0.9538, 0.766], ["O", 0.9474, 0.2534, 0.8197], ["O", 0.6895, 0.0343, 0.4332], ["La", 0.4611, 0.7274, 0.5656], ["Zr", 0.9249, 0.2507, 0.6321], ["La", 0.8136, 0.0132, 0.2562], ["O", 0.6901, 0.3159, 0.3815], ["O", 0.8212, 0.1893, 0.3022], ["O", 0.863, 0.1922, 0.7137], ["O", 0.8839, 0.6266, 0.5575], ["Zr", 0.008, 0.1554, 0.7641], ["O", 0.6397, 0.9283, 0.8821], ["La", 0.1625, 0.0885, 0.4688], ["La", 0.9359, 0.5063, 0.3459], ["O", 0.8113, 0.2642, 0.5766], ["La", 0.6975, 0.1256, 0.8201], ["O", 0.3066, 0.7561, 0.8073], ["Zr", 0.7872, 0.7276, 0.4996], ["O", 0.82, 0.5157, 0.6774], ["O", 0.1699, 0.2786, 0.2916], ["La", 0.2919, 0.8313, 0.3104], ["O", 0.7876, 0.4467, 0.2501], ["La", 0.3504, 0.158, 0.6912], ["O", 0.1751, 0.5875, 0.2919], ["La", 0.4739, 0.3796, 0.5593], ["La", 0.0327, 0.4123, 0.8918], ["La", 0.6492, 0.5598, 0.2665], ["O", 0.3547, 0.8206, 0.4012], ["Zr", 0.1472, 0.741, 0.8507], ["La", 0.087, 0.6482, 0.6162], ["La", 0.2655, 0.1452, 0.3238], ["O", 0.0597, 0.0448, 0.3859], ["O", 0.5504, 0.9227, 0.7627], ["O", 0.3217, 0.4881, 0.5844], ["Zr", 0.2302, 0.4599, 0.3265], ["O", 0.1523, 0.1526, 0.8172], ["O", 0.724, 0.3608, 0.7875], ["O", 0.6584, 0.5026, 0.4881], ["O", 0.1486, 0.6575, 0.9173], ["O", 0.3662, 0.2151, 0.4077], ["O", 0.8372, 0.0301, 0.6241], ["O", 0.6721, 0.6075, 0.8377], ["O", 0.9226, 0.9351, 0.5285], ["O", 0.9793, 0.7864, 0.8323], ["O", 0.3976, 0.9863, 0.6634], ["O", 0.2992, 0.9786, 0.491], ["O", 0.7902, 0.2996, 0.9002], ["La", 0.5273, 0.7597, 0.4196], ["Zr", 0.7929, 0.6485, 0.6294], ["La", 0.4907, 0.7209, 0.8335], ["O", 0.2981, 0.3212, 0.499], ["O", 0.3278, 0.613, 0.4845], ["La", 0.9517, 0.4453, 0.7445], ["O", 0.0755, 0.2535, 0.5856], ["O", 0.2695, 0.9788, 0.7662], ["O", 0.4485, 0.548, 0.7681], ["O", 0.5452, 0.2075, 0.5239], ["La", 0.6153, 0.2049, 0.2905], ["La", 0.9121, 0.1562, 0.387], ["H", 0.8557, 0.4525, 0.2243], ["H", 0.2623, 0.0106, 0.2147], ["H", 0.5744, 0.7773, 0.2361], ["H", 0.512, 0.9504, 0.2201], ["H", 0.6752, 0.9647, 0.9172], ["H", 0.7717, 0.6781, 0.8406], ["H", 0.989, 0.8671, 0.8518], ["H", 0.2764, 0.9588, 0.9206]]}, "definitions": "The barrier for holes is the channel's valence edge less the insulator's, and that for electrons is the insulator's conduction edge less the channel's. By our own rule, the glass's valence edge passes over one filled level for every 20 anions, which in oxides usually puts it 0.2 to 0.7 eV under the highest, and with nitrogen can put it further. Its conduction edge passes over up to as many empty levels that are spread over fewer than ten atoms.", "notes_on_the_results": {"caveats": ["Half or more of this design's stacks partly crystallised, so its mean barriers aren't those of a wholly amorphous insulator."]}, "run_times": ["r²SCAN and HSE06 on the channel in our DFT code, 2 runs (3 to 12 atoms): 22 to 28 s each on 16 vCPUs (AMD EPYC, Intel Xeon).", "melt, quench and vibrations of the glass with PET-MAD, 6 runs (98 atoms): 1,840 to 1,894 s each on 4 vCPUs (AMD EPYC).", "r²SCAN relaxation of the glass in our DFT code, 6 runs (98 atoms): 285 to 915 s each on 16 vCPUs (AMD EPYC, Intel Xeon).", "levels of the glass in our DFT code, once with HSE06 and twice with dielectric-dependent PBE0, 6 runs (98 atoms): 290 to 583 s each on 16 vCPUs (AMD EPYC).", "melt and quench of the film with PET-MAD, 16 runs (118 atoms): 759 to 1,712 s each on 4 vCPUs (AMD EPYC, Intel Xeon).", "relaxation of the sheet on the film with PET-MAD and D3, 16 runs (154 atoms): 319 to 630 s each on 4 vCPUs (AMD EPYC, Intel Xeon).", "r²SCAN+rVV10 relaxation of the stack in our DFT code, 16 runs (154 atoms): 95 to 404 s each on 16 vCPUs (AMD EPYC, Intel Xeon)."]}